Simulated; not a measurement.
{"material": "amorphous Dy₀.₆Al₀.₄O₁.₅ on InP", "family": "amorphous insulators on silicon, germanium and other cubic channels", "design": {"channel": "InP", "host": "Dy", "guest": "Al", "share": 0.4, "nitrogen": 0}, "what": "one periodic stack of amorphous Dy₀.₆Al₀.₄O₁.₅ and InP(001), with two interfaces", "formula": "Al24Dy36In48O102P40", "method": "A stack is periodic, with two abrupt interfaces on InP(001), and has no native oxide, interlayer, hydrogen or fixed charge. Both of the channel's faces end in In. The insulator has just enough extra anions to take the electrons of the faces' cut bonds. The insulator was melted and quenched between the faces by the learned potential PET-MAD, with every mass set to 25 u, under restraints that keep the channel whole, its back bonds free of anions, the anions apart and the film unpolarised. Then r²SCAN relaxed it for up to about eight steps at one k-point, with the channel's inner planes held, and lined up the two sides by the potentials at their atoms. The insulator's edges are medians over 6 cells of the glass alone, which PET-MAD quenched and r²SCAN relaxed. They are from PBE0 with 1/ε∞ of exact exchange, in one snapshot of PET-MAD's zero-point and 300 K vibrations. The channel's edges are HSE06's at r²SCAN's lattice, with the valence edge raised as spin–orbit coupling raises r²SCAN's. The code is our DFT code, but for the channel's lattice and spin–orbit shift and the glass's ε∞, which are VASP's.", "check_against_measurements": {"summary": "This method failed its check, against internal photoemission from one group on 12 channels and photoemission from seven groups on silicon. Between channels, a change in the insulator's conduction edge over the channel's valence edge was 0.68 eV off (root mean square), where 0.5 was allowed and predicting no change gives 0.70. A change of insulator was 0.69 eV off for electrons, against 0.64, and 0.87 for holes, against 0.92. Without silica, both were about twice as far off as predicting no change. Against internal photoemission, the conduction edges of insulators other than silica lay 0.5 eV too low on silicon, on average, and 0.5 eV too high on germanium. Barriers for holes were 0.7 eV too high on average, and Al₂O₃'s and HfO₂'s on silicon 0.9 to 2.3 eV too high. Nine of the alloy channels weren't compared, SiGe among them. The channel's gap, which the barrier for electrons subtracts, is unchecked, as are the density, the permittivity and the bonds.", "properties": {}}, "known_limit": "Where our DFT code holds a lanthanide's 4f shell in the core, it uses pslibrary's PAW files with an added f projector. That projector was set by agreement with VASP, so a repeat in VASP isn't wholly independent.", "caveats": ["The potential feels no long-range field, and it sets where the ions near the interface end up, and so the interface's dipole. Melting eight pairs again in r²SCAN moved their mean barriers by up to 0.7 eV, and the standard errors leave that out.", "A stack has a gap if r²SCAN gives it over 0.3 eV at its one k-point. The others are averaged in, and the mean is unsound if they are the majority.", "The learned potential treated Dy as Y. DFT has Dy with its 4f shell in the core, so the edges leave out any 4f levels.", "By our own rule, a cell is partly crystallised if its cations' strongest Bragg peak is over half a perfect crystal's. Glassy ones have 0.15 to 0.4 of it, and some lie between.", "The hybrid's gaps of these glasses can miss those of real films by about 2 eV either way. Silica's is 9.9 eV against a measured 8.9 (Afanas'ev and Stesmans, 2000)."], "this_stack": {"electron_barrier_ev": 2.88, "hole_barrier_ev": 2.053, "r2scan_gap_at_one_k_point_ev": 1.633}, "mean_of_all_stacks": {"electron_barrier_ev": 2.722, "hole_barrier_ev": 2.208, "percent_with_a_gap": 100.0}, "partly_crystallised": false, "strongest_bragg_peak_of_the_cations": 0.189, "mean_atom_of_the_channel_faces": {"bonds_to_insulator_anions": 2.375, "bonds_to_insulator_cations": 0.188, "bonds_along_the_face": 0.0, "share_with_under_four_bonds": 0.0}, "largest_force_left_ev_angstrom": 0.191, "quench_ps": 13.8, "structure_from_learned_potential": {"lattice_angstrom": [[11.81, 0.0, 0.0], [0.0, 11.81, 0.0], [0.0, 0.0, 32.919]], "sites_fractional": [["In", 0.0291, 0.0289, 0.4397], ["In", 0.3143, 0.2942, 0.4483], ["In", 0.0298, 0.5152, 0.4396], ["In", 0.293, 0.7475, 0.4498], ["In", 0.5196, 0.9962, 0.4532], ["In", 0.7229, 0.2459, 0.4514], ["In", 0.5657, 0.503, 0.4544], ["In", 0.714, 0.7848, 0.4729], ["P", 0.1524, 0.3789, 0.4008], ["P", 0.3922, 0.1298, 0.4073], ["P", 0.1425, 0.873, 0.4047], ["P", 0.406, 0.6179, 0.4052], ["P", 0.6388, 0.3774, 0.3977], ["P", 0.8745, 0.1402, 0.4068], ["P", 0.6411, 0.8772, 0.4061], ["P", 0.8784, 0.6428, 0.41], ["In", 0.0088, 0.2597, 0.3591], ["In", 0.2586, 0.0082, 0.3599], ["In", 0.0034, 0.7534, 0.3601], ["In", 0.2657, 0.5141, 0.3577], ["In", 0.5037, 0.2545, 0.3575], ["In", 0.7576, 0.0063, 0.3596], ["In", 0.5087, 0.7555, 0.3595], ["In", 0.7654, 0.5143, 0.3593], ["P", 0.125, 0.125, 0.3139], ["P", 0.375, 0.375, 0.3139], ["P", 0.125, 0.625, 0.3139], ["P", 0.375, 0.875, 0.3139], ["P", 0.625, 0.125, 0.3139], ["P", 0.875, 0.375, 0.3139], ["P", 0.625, 0.625, 0.3139], ["P", 0.875, 0.875, 0.3139], ["In", 0.0, 0.0, 0.2691], ["In", 0.25, 0.25, 0.2691], ["In", 0.0, 0.5, 0.2691], ["In", 0.25, 0.75, 0.2691], ["In", 0.5, 0.0, 0.2691], ["In", 0.75, 0.25, 0.2691], ["In", 0.5, 0.5, 0.2691], ["In", 0.75, 0.75, 0.2691], ["P", 0.125, 0.375, 0.2242], ["P", 0.375, 0.125, 0.2242], ["P", 0.125, 0.875, 0.2242], ["P", 0.375, 0.625, 0.2242], ["P", 0.625, 0.375, 0.2242], ["P", 0.875, 0.125, 0.2242], ["P", 0.625, 0.875, 0.2242], ["P", 0.875, 0.625, 0.2242], ["In", 0.0, 0.25, 0.1794], ["In", 0.25, 0.0, 0.1794], ["In", 0.0, 0.75, 0.1794], ["In", 0.25, 0.5, 0.1794], ["In", 0.5, 0.25, 0.1794], ["In", 0.75, 0.0, 0.1794], ["In", 0.5, 0.75, 0.1794], ["In", 0.75, 0.5, 0.1794], ["P", 0.125, 0.125, 0.1345], ["P", 0.375, 0.375, 0.1345], ["P", 0.125, 0.625, 0.1345], ["P", 0.375, 0.875, 0.1345], ["P", 0.625, 0.125, 0.1345], ["P", 0.875, 0.375, 0.1345], ["P", 0.625, 0.625, 0.1345], ["P", 0.875, 0.875, 0.1345], ["In", 0.9966, 0.0017, 0.0881], ["In", 0.2473, 0.2527, 0.091], ["In", 0.0005, 0.4997, 0.0917], ["In", 0.2453, 0.7573, 0.0897], ["In", 0.5095, 0.9924, 0.0883], ["In", 0.7467, 0.2454, 0.0872], ["In", 0.4971, 0.5019, 0.0914], ["In", 0.7515, 0.7543, 0.087], ["P", 0.131, 0.3877, 0.0451], ["P", 0.3662, 0.1184, 0.0479], ["P", 0.1058, 0.8595, 0.0435], ["P", 0.3902, 0.6445, 0.0474], ["P", 0.5941, 0.3557, 0.0467], ["P", 0.8832, 0.1363, 0.0367], ["P", 0.6513, 0.8967, 0.0401], ["P", 0.8826, 0.6168, 0.0445], ["In", 0.0155, 0.2726, 0.9951], ["In", 0.2172, 0.0122, 0.0093], ["In", 0.0098, 0.7021, 0.9869], ["In", 0.2597, 0.5235, 0.0074], ["In", 0.4396, 0.2575, 0.9958], ["In", 0.8359, 0.9907, 0.9807], ["In", 0.5336, 0.7547, 0.0027], ["In", 0.7307, 0.4929, 0.0164], ["O", 0.3479, 0.4436, 0.5685], ["O", 0.7218, 0.39, 0.9644], ["O", 0.6818, 0.7871, 0.6268], ["Dy", 0.4469, 0.804, 0.5437], ["O", 0.2748, 0.0871, 0.605], ["Al", 0.0969, 0.269, 0.4984], ["O", 0.4412, 0.456, 0.7539], ["Dy", 0.9266, 0.0288, 0.6456], ["O", 0.319, 0.7789, 0.8704], ["Al", 0.1043, 0.6438, 0.5914], ["Dy", 0.917, 0.5266, 0.7414], ["O", 0.4549, 0.8695, 0.6687], ["O", 0.5467, 0.8759, 0.863], ["Al", 0.4037, 0.0865, 0.5769], ["O", 0.1206, 0.5378, 0.5528], ["Al", 0.1242, 0.1426, 0.8413], ["O", 0.6621, 0.0627, 0.8424], ["O", 0.1342, 0.1506, 0.4682], ["O", 0.0734, 0.2356, 0.5492], ["O", 0.363, 0.6838, 0.5054], ["O", 0.8084, 0.4263, 0.6469], ["O", 0.7217, 0.974, 0.9313], ["O", 0.4317, 0.4058, 0.4796], ["Dy", 0.0363, 0.7359, 0.673], ["O", 0.0798, 0.6904, 0.8139], ["O", 0.0542, 0.4345, 0.7782], ["O", 0.8514, 0.8538, 0.5179], ["O", 0.4535, 0.8316, 0.9512], ["O", 0.9167, 0.5889, 0.5076], ["Al", 0.9088, 0.2969, 0.8512], ["Dy", 0.3277, 0.9306, 0.8315], ["O", 0.8771, 0.8712, 0.8683], ["O", 0.1934, 0.945, 0.9477], ["Dy", 0.1643, 0.9152, 0.601], ["O", 0.8319, 0.6266, 0.7946], ["Dy", 0.6401, 0.6774, 0.755], ["Al", 0.3277, 0.1421, 0.9071], ["O", 0.1161, 0.9877, 0.6618], ["O", 0.3464, 0.2745, 0.8852], ["O", 0.5163, 0.9899, 0.5801], ["O", 0.8598, 0.6326, 0.6763], ["O", 0.5516, 0.6028, 0.8125], ["Dy", 0.4025, 0.2536, 0.7382], ["Dy", 0.7397, 0.4901, 0.8273], ["O", 0.5912, 0.2378, 0.738], ["Dy", 0.1704, 0.4429, 0.6781], ["O", 0.3856, 0.0311, 0.8802], ["O", 0.1761, 0.1261, 0.8938], ["O", 0.3479, 0.4449, 0.8342], ["O", 0.5957, 0.8862, 0.5062], ["O", 0.4773, 0.9387, 0.7882], ["O", 0.9798, 0.165, 0.8465], ["Dy", 0.8415, 0.8092, 0.589], ["Dy", 0.2339, 0.1453, 0.6669], ["O", 0.6072, 0.1354, 0.4819], ["Dy", 0.6109, 0.9496, 0.6386], ["Al", 0.4943, 0.2829, 0.6382], ["O", 0.0334, 0.1903, 0.7609], ["Dy", 0.4467, 0.684, 0.6606], ["Al", 0.4794, 0.4701, 0.806], ["Dy", 0.624, 0.5292, 0.929], ["O", 0.6651, 0.6799, 0.8952], ["O", 0.2577, 0.6025, 0.7763], ["O", 0.3698, 0.9061, 0.4709], ["Al", 0.1544, 0.7085, 0.7673], ["O", 0.7662, 0.9864, 0.5971], ["O", 0.7003, 0.0412, 0.6876], ["O", 0.9613, 0.385, 0.9462], ["O", 0.981, 0.4268, 0.8629], ["Al", 0.8965, 0.3202, 0.6676], ["O", 0.7807, 0.1119, 0.7691], ["Al", 0.3629, 0.5808, 0.7395], ["Al", 0.681, 0.1839, 0.7001], ["O", 0.8921, 0.4154, 0.5619], ["Dy", 0.6466, 0.2184, 0.8026], ["Dy", 0.285, 0.5194, 0.513], ["O", 0.6151, 0.6182, 0.6789], ["O", 0.8114, 0.3252, 0.812], ["O", 0.2294, 0.3377, 0.5027], ["Dy", 0.1447, 0.5199, 0.8269], ["Dy", 0.2487, 0.2801, 0.5737], ["O", 0.0603, 0.9386, 0.4975], ["Dy", 0.7448, 0.5213, 0.5377], ["O", 0.4055, 0.2155, 0.6731], ["O", 0.2213, 0.8393, 0.7551], ["O", 0.8874, 0.825, 0.9732], ["Al", 0.1212, 0.3065, 0.7671], ["O", 0.0106, 0.3885, 0.4876], ["Dy", 0.1053, 0.0006, 0.7486], ["Dy", 0.8826, 0.2332, 0.5679], ["O", 0.9948, 0.4021, 0.6948], ["O", 0.9972, 0.9815, 0.5802], ["O", 0.4309, 0.2213, 0.8023], ["Dy", 0.8174, 0.7648, 0.9159], ["Dy", 0.5487, 0.2963, 0.5314], ["O", 0.9648, 0.8786, 0.7615], ["Al", 0.6069, 0.9365, 0.819], ["Al", 0.7308, 0.7124, 0.6693], ["Al", 0.8184, 0.3629, 0.9257], ["O", 0.1836, 0.6575, 0.9728], ["O", 0.6398, 0.6225, 0.9847], ["O", 0.3104, 0.5692, 0.6894], ["O", 0.1326, 0.1474, 0.9771], ["Al", 0.0131, 0.4951, 0.9106], ["O", 0.221, 0.317, 0.7273], ["O", 0.2877, 0.0636, 0.7264], ["O", 0.8248, 0.245, 0.894], ["O", 0.1783, 0.7369, 0.6256], ["O", 0.4259, 0.1376, 0.9484], ["O", 0.1484, 0.6318, 0.4706], ["O", 0.0623, 0.6508, 0.7293], ["Al", 0.8947, 0.1712, 0.743], ["O", 0.1918, 0.2679, 0.817], ["O", 0.4932, 0.4355, 0.6392], ["O", 0.6939, 0.2138, 0.5581], ["O", 0.4545, 0.6563, 0.5935], ["O", 0.7229, 0.505, 0.7424], ["O", 0.9362, 0.055, 0.7117], ["O", 0.2931, 0.9049, 0.5528], ["O", 0.7163, 0.796, 0.7122], ["Dy", 0.6868, 0.0397, 0.5393], ["O", 0.653, 0.6273, 0.4892], ["Al", 0.9936, 0.4782, 0.5312], ["O", 0.5828, 0.4603, 0.5606], ["Al", 0.4701, 0.505, 0.591], ["O", 0.9105, 0.8436, 0.6489], ["Al", 0.881, 0.5479, 0.6306], ["O", 0.0335, 0.7542, 0.5654], ["O", 0.4519, 0.7037, 0.7344], ["Dy", 0.6522, 0.4386, 0.6856], ["O", 0.4511, 0.5716, 0.9101], ["O", 0.6304, 0.2599, 0.6578], ["Dy", 0.2494, 0.0135, 0.501], ["O", 0.5862, 0.3853, 0.8259], ["O", 0.1706, 0.0241, 0.8142], ["O", 0.9546, 0.627, 0.928], ["O", 0.8656, 0.0956, 0.5188], ["O", 0.0325, 0.571, 0.6313], ["O", 0.3587, 0.1394, 0.5286], ["O", 0.4547, 0.2285, 0.5903], ["Dy", 0.3238, 0.4462, 0.9084], ["Dy", 0.2793, 0.7854, 0.9338], ["O", 0.6876, 0.3805, 0.4915], ["O", 0.7672, 0.4686, 0.8922], ["O", 0.815, 0.6222, 0.5912], ["Al", 0.1001, 0.0601, 0.9343], ["Al", 0.3369, 0.2923, 0.8326], ["Dy", 0.9141, 0.781, 0.8125], ["Dy", 0.3889, 0.9, 0.7302], ["Dy", 0.0156, 0.7396, 0.5011], ["Al", 0.9468, 0.9785, 0.5299], ["O", 0.1954, 0.3106, 0.6358], ["O", 0.7078, 0.8525, 0.7928], ["O", 0.3505, 0.3981, 0.9726], ["O", 0.9259, 0.2137, 0.6326], ["Dy", 0.7953, 0.9428, 0.739], ["O", 0.1589, 0.5115, 0.8973], ["Dy", 0.5353, 0.9785, 0.9176], ["O", 0.8161, 0.2592, 0.7081], ["Dy", 0.8332, 0.0543, 0.8797], ["Dy", 0.4983, 0.7026, 0.8658], ["O", 0.9548, 0.0451, 0.9327]]}, "structure_after_r2scan": {"lattice_angstrom": [[11.81, 0.0, 0.0], [0.0, 11.81, 0.0], [0.0, 0.0, 32.919]], "sites_fractional": [["In", 0.0147, 0.0165, 0.4378], ["In", 0.2945, 0.2802, 0.4482], ["In", 0.0082, 0.5113, 0.4418], ["In", 0.274, 0.7401, 0.4502], ["In", 0.4968, 0.9892, 0.4563], ["In", 0.72, 0.224, 0.4585], ["In", 0.5201, 0.5142, 0.4475], ["In", 0.6904, 0.778, 0.4735], ["P", 0.1392, 0.3782, 0.4025], ["P", 0.3852, 0.126, 0.4066], ["P", 0.1356, 0.8688, 0.4034], ["P", 0.3876, 0.625, 0.4006], ["P", 0.6361, 0.3717, 0.4056], ["P", 0.8638, 0.1344, 0.4068], ["P", 0.6278, 0.8788, 0.4077], ["P", 0.8665, 0.6427, 0.4089], ["In", 0.0031, 0.2552, 0.3599], ["In", 0.2549, 0.0047, 0.3601], ["In", 0.9976, 0.7474, 0.3601], ["In", 0.2548, 0.5047, 0.357], ["In", 0.5054, 0.2551, 0.36], ["In", 0.7508, 0.0008, 0.3597], ["In", 0.5079, 0.7568, 0.3586], ["In", 0.757, 0.5057, 0.3614], ["P", 0.125, 0.125, 0.3139], ["P", 0.375, 0.375, 0.3139], ["P", 0.125, 0.625, 0.3139], ["P", 0.375, 0.875, 0.3139], ["P", 0.625, 0.125, 0.3139], ["P", 0.875, 0.375, 0.3139], ["P", 0.625, 0.625, 0.3139], ["P", 0.875, 0.875, 0.3139], ["In", 0.0, 0.0, 0.2691], ["In", 0.25, 0.25, 0.2691], ["In", 0.0, 0.5, 0.2691], ["In", 0.25, 0.75, 0.2691], ["In", 0.5, 0.0, 0.2691], ["In", 0.75, 0.25, 0.2691], ["In", 0.5, 0.5, 0.2691], ["In", 0.75, 0.75, 0.2691], ["P", 0.125, 0.375, 0.2242], ["P", 0.375, 0.125, 0.2242], ["P", 0.125, 0.875, 0.2242], ["P", 0.375, 0.625, 0.2242], ["P", 0.625, 0.375, 0.2242], ["P", 0.875, 0.125, 0.2242], ["P", 0.625, 0.875, 0.2242], ["P", 0.875, 0.625, 0.2242], ["In", 0.0, 0.25, 0.1794], ["In", 0.25, 0.0, 0.1794], ["In", 0.0, 0.75, 0.1794], ["In", 0.25, 0.5, 0.1794], ["In", 0.5, 0.25, 0.1794], ["In", 0.75, 0.0, 0.1794], ["In", 0.5, 0.75, 0.1794], ["In", 0.75, 0.5, 0.1794], ["P", 0.125, 0.125, 0.1345], ["P", 0.375, 0.375, 0.1345], ["P", 0.125, 0.625, 0.1345], ["P", 0.375, 0.875, 0.1345], ["P", 0.625, 0.125, 0.1345], ["P", 0.875, 0.375, 0.1345], ["P", 0.625, 0.625, 0.1345], ["P", 0.875, 0.875, 0.1345], ["In", 0.9967, 0.0003, 0.0872], ["In", 0.2482, 0.2506, 0.0904], ["In", 0.0009, 0.4974, 0.0907], ["In", 0.2443, 0.7575, 0.0889], ["In", 0.5097, 0.9918, 0.0881], ["In", 0.7448, 0.2469, 0.0867], ["In", 0.4963, 0.5021, 0.0914], ["In", 0.7527, 0.7507, 0.0871], ["P", 0.1263, 0.3788, 0.0432], ["P", 0.3624, 0.1117, 0.0469], ["P", 0.0997, 0.8529, 0.0424], ["P", 0.3876, 0.6406, 0.0458], ["P", 0.5856, 0.3524, 0.047], ["P", 0.8732, 0.1257, 0.0367], ["P", 0.6491, 0.8892, 0.0399], ["P", 0.875, 0.6087, 0.0433], ["In", 0.0045, 0.2566, 0.9956], ["In", 0.2139, 0.004, 0.007], ["In", 0.9969, 0.6916, 0.9844], ["In", 0.2551, 0.517, 0.0067], ["In", 0.4297, 0.2491, 0.9934], ["In", 0.8172, 0.9727, 0.9811], ["In", 0.5303, 0.7502, 0.0007], ["In", 0.72, 0.4882, 0.0132], ["O", 0.3272, 0.4255, 0.566], ["O", 0.6882, 0.3696, 0.9662], ["O", 0.6556, 0.7679, 0.6262], ["Dy", 0.416, 0.7887, 0.5442], ["O", 0.2473, 0.0628, 0.6054], ["Al", 0.0753, 0.2547, 0.4977], ["O", 0.3957, 0.4276, 0.7554], ["Dy", 0.8953, 0.008, 0.6448], ["O", 0.2941, 0.7676, 0.8698], ["Al", 0.0849, 0.6216, 0.5911], ["Dy", 0.8783, 0.4932, 0.7443], ["O", 0.4218, 0.8421, 0.6706], ["O", 0.5311, 0.8501, 0.8669], ["Al", 0.377, 0.0728, 0.5792], ["O", 0.106, 0.5227, 0.5507], ["Al", 0.0891, 0.1215, 0.8405], ["O", 0.6282, 0.0408, 0.8451], ["O", 0.1163, 0.1372, 0.4677], ["O", 0.0443, 0.2238, 0.548], ["O", 0.3573, 0.664, 0.5013], ["O", 0.7821, 0.3899, 0.6374], ["O", 0.6963, 0.9753, 0.9341], ["O", 0.4105, 0.399, 0.477], ["Dy", 0.9924, 0.6878, 0.6703], ["O", 0.0332, 0.6628, 0.8141], ["O", 0.0162, 0.4063, 0.7789], ["O", 0.8248, 0.8377, 0.5177], ["O", 0.4412, 0.8278, 0.9527], ["O", 0.9043, 0.5716, 0.5034], ["Al", 0.8722, 0.2757, 0.8525], ["Dy", 0.2925, 0.9196, 0.8324], ["O", 0.8352, 0.8375, 0.8722], ["O", 0.1807, 0.9292, 0.9473], ["Dy", 0.1285, 0.8893, 0.6035], ["O", 0.7839, 0.599, 0.793], ["Dy", 0.606, 0.6415, 0.7508], ["Al", 0.3009, 0.1254, 0.9068], ["O", 0.0824, 0.9781, 0.6613], ["O", 0.3074, 0.2613, 0.8872], ["O", 0.484, 0.97, 0.5815], ["O", 0.819, 0.5962, 0.6645], ["O", 0.5164, 0.5768, 0.8089], ["Dy", 0.364, 0.2171, 0.7403], ["Dy", 0.6961, 0.4776, 0.8334], ["O", 0.5499, 0.1938, 0.7422], ["Dy", 0.134, 0.4127, 0.6781], ["O", 0.3638, 0.0187, 0.8789], ["O", 0.15, 0.1006, 0.8913], ["O", 0.3118, 0.4283, 0.8357], ["O", 0.5689, 0.8717, 0.5076], ["O", 0.4424, 0.907, 0.7914], ["O", 0.9452, 0.1443, 0.847], ["Dy", 0.8148, 0.7895, 0.5888], ["Dy", 0.201, 0.125, 0.6666], ["O", 0.5851, 0.1265, 0.4861], ["Dy", 0.5764, 0.9241, 0.6402], ["Al", 0.4586, 0.2699, 0.6397], ["O", 0.9974, 0.1641, 0.7602], ["Dy", 0.4012, 0.6579, 0.6608], ["Al", 0.4427, 0.4445, 0.8057], ["Dy", 0.5882, 0.5071, 0.929], ["O", 0.6389, 0.6331, 0.8849], ["O", 0.2113, 0.5782, 0.7754], ["O", 0.3472, 0.8982, 0.4731], ["Al", 0.1071, 0.6843, 0.7672], ["O", 0.7366, 0.9632, 0.5995], ["O", 0.659, 0.0178, 0.6891], ["O", 0.932, 0.362, 0.9483], ["O", 0.9502, 0.4021, 0.8642], ["Al", 0.8643, 0.2933, 0.6657], ["O", 0.7472, 0.0917, 0.7704], ["Al", 0.3203, 0.553, 0.7401], ["Al", 0.642, 0.1616, 0.7023], ["O", 0.8818, 0.4182, 0.5673], ["Dy", 0.6129, 0.1975, 0.8052], ["Dy", 0.2674, 0.5045, 0.5112], ["O", 0.5743, 0.6037, 0.678], ["O", 0.7717, 0.3112, 0.8153], ["O", 0.2089, 0.3219, 0.5023], ["Dy", 0.1054, 0.4958, 0.8274], ["Dy", 0.2234, 0.2644, 0.5725], ["O", 0.0267, 0.9284, 0.4954], ["Dy", 0.7232, 0.5094, 0.5303], ["O", 0.3683, 0.2047, 0.6737], ["O", 0.1774, 0.8122, 0.7525], ["O", 0.8656, 0.8058, 0.9711], ["Al", 0.085, 0.2801, 0.767], ["O", 0.9895, 0.3742, 0.4871], ["Dy", 0.0665, 0.9744, 0.7477], ["Dy", 0.8447, 0.2316, 0.567], ["O", 0.9569, 0.3775, 0.6943], ["O", 0.9676, 0.959, 0.5786], ["O", 0.3942, 0.2019, 0.8058], ["Dy", 0.7837, 0.7228, 0.9187], ["Dy", 0.5349, 0.2802, 0.534], ["O", 0.9254, 0.8635, 0.7674], ["Al", 0.5761, 0.9129, 0.8211], ["Al", 0.698, 0.6859, 0.667], ["Al", 0.7876, 0.3365, 0.9286], ["O", 0.1709, 0.6451, 0.9716], ["O", 0.6428, 0.6243, 0.9754], ["O", 0.2688, 0.5414, 0.6897], ["O", 0.1196, 0.1328, 0.9748], ["Al", 0.9819, 0.4696, 0.9117], ["O", 0.1818, 0.287, 0.7262], ["O", 0.2614, 0.0399, 0.7268], ["O", 0.7929, 0.2205, 0.8962], ["O", 0.1521, 0.7102, 0.6278], ["O", 0.4014, 0.125, 0.9477], ["O", 0.1323, 0.6277, 0.4711], ["O", 0.0089, 0.6276, 0.731], ["Al", 0.8595, 0.1446, 0.7421], ["O", 0.1561, 0.2471, 0.8169], ["O", 0.4677, 0.4221, 0.6355], ["O", 0.6584, 0.189, 0.5679], ["O", 0.4221, 0.6413, 0.5921], ["O", 0.6885, 0.4772, 0.7353], ["O", 0.8988, 0.0264, 0.7115], ["O", 0.2508, 0.8715, 0.5517], ["O", 0.7033, 0.7607, 0.7124], ["Dy", 0.6558, 0.0211, 0.544], ["O", 0.6355, 0.6127, 0.483], ["Al", 0.9781, 0.4644, 0.5307], ["O", 0.5609, 0.4528, 0.5563], ["Al", 0.447, 0.4923, 0.5877], ["O", 0.897, 0.8206, 0.6459], ["Al", 0.854, 0.5092, 0.6159], ["O", 0.0104, 0.7322, 0.5666], ["O", 0.4104, 0.6749, 0.7339], ["Dy", 0.6339, 0.4274, 0.6755], ["O", 0.416, 0.573, 0.9114], ["O", 0.591, 0.2461, 0.6622], ["Dy", 0.2192, 0.995, 0.5038], ["O", 0.5475, 0.3655, 0.83], ["O", 0.1347, 0.0045, 0.8125], ["O", 0.9274, 0.6023, 0.9299], ["O", 0.8297, 0.0842, 0.5203], ["O", 0.0045, 0.5404, 0.6265], ["O", 0.3291, 0.1185, 0.5304], ["O", 0.425, 0.2143, 0.5912], ["Dy", 0.2943, 0.4373, 0.9075], ["Dy", 0.2724, 0.7705, 0.934], ["O", 0.7136, 0.3336, 0.5068], ["O", 0.7409, 0.4453, 0.8964], ["O", 0.7818, 0.6059, 0.5834], ["Al", 0.0805, 0.0393, 0.934], ["Al", 0.2987, 0.2752, 0.8344], ["Dy", 0.8652, 0.7548, 0.8137], ["Dy", 0.3514, 0.8692, 0.7319], ["Dy", 0.9958, 0.7298, 0.5026], ["Al", 0.9149, 0.9673, 0.5291], ["O", 0.1647, 0.2887, 0.634], ["O", 0.6755, 0.8318, 0.7935], ["O", 0.3486, 0.3942, 0.9706], ["O", 0.898, 0.1904, 0.6297], ["Dy", 0.759, 0.9188, 0.7402], ["O", 0.1262, 0.4895, 0.8983], ["Dy", 0.5166, 0.9721, 0.9156], ["O", 0.7824, 0.2318, 0.7063], ["Dy", 0.8066, 0.0276, 0.8812], ["Dy", 0.4694, 0.6828, 0.861], ["O", 0.9356, 0.0227, 0.933]]}, "definitions": "The barrier for holes is the channel's valence edge less the insulator's, and that for electrons is the insulator's conduction edge less the channel's. By our own rule, the glass's valence edge passes over one filled level for every 20 anions, which in oxides usually puts it 0.2 to 0.7 eV under the highest, and with nitrogen can put it further. Its conduction edge passes over up to as many empty levels that are spread over fewer than ten atoms.", "run_times": ["r²SCAN and HSE06 on the channel's crystal in our DFT code (8 atoms): 28 s on 16 vCPUs (AMD EPYC).", "melt, quench and vibrations of the glass with PET-MAD, 6 runs (105 atoms): 849 to 992 s each on 4 vCPUs (Intel Xeon).", "r²SCAN relaxation of the glass in our DFT code, 6 runs (105 atoms): 105 to 225 s each on 16 vCPUs (AMD EPYC).", "levels of the glass in our DFT code, once with HSE06 and twice with dielectric-dependent PBE0, 6 runs (105 atoms): 198 to 584 s each on 16 vCPUs (AMD EPYC, Intel Xeon).", "melt and quench of the insulator on the channel with PET-MAD, 10 runs (250 atoms): 512 to 3,224 s each on 16 vCPUs (AMD EPYC, Intel Xeon).", "r²SCAN relaxation of the stack in our DFT code, 10 runs (250 atoms): 255 to 796 s each on 16 vCPUs (AMD EPYC, Intel Xeon)."]}